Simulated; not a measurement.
{"formula": "Tb5Au2Sb", "space_group": "I4/mcm", "property": "Mössbauer parameters", "of": {"nucleus": "197Au"}, "method": {"name": "r²SCAN", "program": "our DFT code", "known_error": "Those of linear gold(I) were 11 to 38% too small, and those of square-planar gold(III) up to 1.9 mm/s off, most of all where the measured one is near zero."}, "notes": ["Spin–orbit coupling is left out, which can move the gradients at and beside Au and Sb. In our tests it moved some heavy elements' by next to nothing, and Bi's in Bi₂Se₃ by over half.", "Where the asymmetry is near 1, the signs and Vzz's axis say little.", "The line was fitted to shifts from −1.47 to +2.45 mm/s, so one outside that range may be further off.", "The remaining notes are on the crystal's structure and ground state.", "Tb is calculated as trivalent, with its 4f electrons held in the core, so their moment and levels are left out. Its PAW file is pslibrary's, regenerated with an added f projector that was set by agreement with VASP.", "The ground state's values with spin–orbit coupling are our DFT code's without it, plus the changes that VASP finds in r²SCAN, since our DFT code can't add it with our PAW files that hold 4f electrons in the core."], "structure": {"cell": {"a": 8.084, "c": 13.001}, "sites": [["Tb", "4c", 0, 0, 0], ["Tb", "16l", 0.1556, 0.6556, 0.1421], ["Au", "8h", 0.3633, 0.8633, 0], ["Sb", "4a", 0, 0, 0.25]], "relaxed_in": "r²SCAN", "starting_structure": "a calculated one from the Materials Project"}, "values": {"sites": {"Au": {"isomer_shift_mm_per_s": null, "quadrupole_splitting_mm_per_s": -1.76, "Vzz_1e21_V_per_m2": -15.0, "asymmetry": 0.81, "Vzz_axis": "at right angles to c"}}}, "ground_state": {"method": "r²SCAN", "program": "our DFT code", "energy_above_hull_meV_per_atom": null, "magnetic_order_without_4f_moments": "none"}, "notes_on_the_results": {"notes": ["The parameters are for atoms at rest. Velocities are for the γ ray of 77.3 keV. The splitting has the sign of eQVzz, for the ground level's tabulated quadrupole moment Q of +547 mb (Stone, IAEA, INDC(NDS)-0833, 2021).", "At Au the isomer shift comes out as +6.76 mm/s.", "By Löwdin's projections in our DFT code, Au's d orbitals hold 9.50 electrons, and dxy + dx²−y² − (dxz + dyz)/2 − dz² is +0.02, with z along the axis of Vzz. These counts move charge from anions to cations, so they compare only between sites with like neighbours, and to about 0.03 electron. A positive imbalance makes Vzz more positive, but uneven p orbitals, which aren't counted, often outweigh it.", "The isomer shift is against a source in Pt, from the density at the nucleus by a straight line that is fitted to the measured shifts of 12 sites. It misses those by nearly a fifth of their range, so the shift isn't given as a value. Any hyperfine field from the 4f moments of Tb is left out.", "The remaining notes are on the crystal's structure and ground state.", "We don't give the energy above the hull, which is in doubt."]}, "run_times": {"this_property": ["Our DFT code, r²SCAN single point with electric field gradients (16 atoms, 432 k-points): 69 s on 4 vCPUs (Intel Xeon).", "Our DFT code, r²SCAN single point with electric field gradients on a coarser k-mesh as a check (16 atoms, 200 k-points): 93 s on 4 vCPUs (Intel Xeon).", "Our DFT code, r²SCAN single point (16 atoms, 200 k-points): 36 s on 4 vCPUs (AMD EPYC).", "Together these used 13 vCPU-minutes."]}}